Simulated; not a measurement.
{"defect": "a vacancy of N", "place": "in the electrode's outer plane at interface 1", "stack": "monoclinic HfO₂(010) between TiN(001) electrodes", "series": ["The electrode's outermost N site at interface 1, in a stack of monoclinic HfO₂(010) between TiN(001) electrodes, by what takes it", "A vacancy of N, in a stack of monoclinic HfO₂(010) between TiN(001) electrodes, by its depth"], "model": "The clean cell has 288 atoms and an area of 107 Å², with sides of 10.6 and 10.7 Å. It repeats the electrode and the oxide with no vacuum, so it's a shorted capacitor with two interfaces, whose outer planes of metal are 21.5 Å apart. The electrode is 5 atomic planes of rock-salt TiN(001). It's strained by +2.5% and −3.0% in the plane, to fit the oxide, which has r²SCAN's lattice. The oxide has its exact formula, with no further oxygen for the electrode. From interface 1 to 2, its planes of 8 cations have 12, 12, 16, 16, 16, 16, 13 and 11 O atoms before, between and after them. The electrode has drawn O outwards, so that the oxide's outer layers are rebuilt and have O vacancies of their own. The learned potential PET-MAD annealed its faces from 2200 K, with springs that kept the electrode whole and the layers from mixing. r²SCAN took the lowest of 3 such stacks, tried 14 local disturbances on it (none of the last round lowered it by over 0.06 eV), and relaxed its atoms and period. It is one model, and a real interface has many structures. ", "method": "Plane-wave PAW DFT, with waves that fade out about a cutoff of 510 eV and end at 561, a shifted 2×2×1 k-mesh and 0.2 eV of Gaussian smearing, extrapolated to none. The meta-GGA r²SCAN relaxed all the atoms. The screened hybrid HSE06, the meta-GGA LAK and the GGA PBEsol are single points on its structures. Each functional's last run had a search for lower electronic states, and a free spin unless a note says otherwise. A hybrid gives the oxide the widest gap of these, and is the least suited to the metal. The learned potential PET-MAD relaxed 16 starts at this site. r²SCAN relaxed 1 of the resulting forms. Before r²SCAN's lowest form was chosen, another learned potential relaxed 64 distortions of the best so far, and r²SCAN relaxed 1 of the new forms that it gave. The lattice is the clean stack's. Every formation energy includes r²SCAN's step to a 4×4×1 mesh, which is +0.02 eV. The oxide's band edges are its bulk's in the same functional, lined up by the potential at its inner atoms. The cell is neutral, so any charge on the defect comes from the electrodes, whose Fermi level sets it. Every value is for this cell's 9.4 × 10¹³ defects per cm², with no correction to a lone defect. Inside the oxide that density favours smaller charges, lowers a positive defect's levels and raises a negative one's. No value has vibrations or temperature.", "known_errors": "Against 10 measured barriers for electrons, in stacks with stoichiometric interfaces, HSE06 was 1.34 eV off on average (42% of their size), mostly too low. That failed our check, as it did no better between like cases than predicting no change. Against 8 measured barriers for electrons, in stacks with oxidised interfaces, HSE06 was 0.80 eV off on average (25% of their size), mostly too low. That failed our check, as it did no better between like cases than predicting no change. A defect's shift of the barrier had the measured sign in 9 of 9 cases in HSE06, as a median over sites, though 7 of those medians were under 0.1 eV. No formation energy or size of a shift was checked. Where this model's barriers differ from a real gate's, a defect inside the oxide can take another charge there, and its energy differs by about its charge times that. In r²SCAN, doubling the cell's area (at one k-point) lowered the formation energies of charged defects inside the oxide by 0.07 to 0.21 eV in HfO₂ (four cases, averaging 3.5% of their mean size) and by 0.4 to 0.5 eV in SiO₂ (three, 23%). It moved two in amorphous Al₂O₃ by −0.1 and +0.7 eV, the second of which had rebuilt the small cell's glass, and two at an interface by up to 0.06 eV. A harder search, from other random starts, agreed within 0.02 eV in 22 of 23 sampled cases, and lowered one O vacancy in a glass by 1.4 eV (23%). Both used only PET-MAD. Further starts from another learned potential lowered 5 of 50 cases by over 0.1 eV, by a median of 0.4 eV (19%) and up to 4.8, and the method says whether this case had those. No search annealed, so a lower form can still be missed, above all in a glass.", "notes": ["The clean oxide has filled states of its own in its gap, 0.6 eV under the Fermi level in r²SCAN."], "conventions": "A formation energy exchanges atoms with N₂ molecules. Edges and peaks count from the Fermi level, and the near atoms' places from the defect, with z rising through the oxide from interface 1 to 2. The barrier runs from the Fermi level to the oxide's conduction edge. The bands' shift fades towards a far electrode because the two are shorted. The barrier's shift follows that of the bands back to the nearer interface, and a positive one raises the electrode's effective work function.", "the_site_in_the_clean_stack_in_r²SCAN": [{"atom": "N109", "bonds_angstrom": ["Ti 2.04", "Ti 2.07", "Ti 2.09", "Ti 2.12", "Ti 2.13"], "bader_charge": -1.71}], "formation_energy_eV": {"HSE06": 2.88, "LAK": 3.13, "r²SCAN": 3.16, "PBEsol": 2.88}, "shift_of_that_barrier_eV": {"HSE06": -0.08, "LAK": -0.07, "r²SCAN": -0.07, "PBEsol": -0.06}, "agreement_of_the_functionals": {"formation_energy": "the same sign in all, with a spread of 0.28 eV, or 9% of its mean size", "shift_of_the_barrier": "the same sign in all, with a spread of 0.02 eV, or 29% of its mean size"}, "relaxed_structure": {"r²SCAN": {"bonds_angstrom": {"Ti103": {"N73": 2.02, "N97": 2.08, "N100": 2.08, "N99": 2.1, "O143": 2.35}, "Ti113": {"N101": 2.0, "O123": 2.02, "N102": 2.06, "N108": 2.12, "N81": 2.24}, "Ti120": {"N108": 2.02, "N117": 2.03, "N90": 2.06, "O139": 2.14, "N99": 2.18}, "Ti114": {"N116": 1.96, "O128": 2.04, "N102": 2.07, "N82": 2.07, "N97": 2.17}, "Ti94": {"N61": 2.05, "N81": 2.08, "N82": 2.09, "N90": 2.11, "N73": 2.16}}, "distances_across_the_vacancy_angstrom": {"Ti113–Ti114": {"now": 3.02, "clean": 2.84}, "Ti103–Ti94": {"now": 3.04, "clean": 2.9}, "Ti103–Ti120": {"now": 3.11, "clean": 2.94}, "Ti114–Ti94": {"now": 3.05, "clean": 2.96}, "Ti120–Ti94": {"now": 3.07, "clean": 2.96}, "Ti113–Ti120": {"now": 3.22, "clean": 2.98}}, "largest_move_of_a_host_atom_angstrom": {"within 5 Å": 0.18, "beyond": 0.04}, "near_atoms_angstrom": {"Ti94": [-0.01, 0.03, -2.15], "Ti120": [2.18, -0.36, -0.03], "Ti103": [-0.33, -2.19, -0.09], "Ti113": [0.26, 2.21, 0.17], "Ti114": [-2.19, 0.45, -0.06], "N108": [2.3, 1.65, 0.02], "O128": [-2.07, 0.24, 1.96], "N97": [-2.34, -1.7, 0.08], "N81": [0.29, 2.09, -2.07], "N90": [2.05, -0.42, -2.08], "N82": [-2.07, 0.41, -2.12], "N73": [-0.32, -2.11, -2.1], "N99": [1.74, -2.49, 0.1], "N102": [-1.78, 2.48, 0.04], "O123": [-0.07, 2.26, 2.16], "O143": [-0.36, -2.21, 2.26], "O139": [2.41, -0.45, 2.09], "N116": [-4.11, 0.83, -0.09], "N61": [-0.01, -0.01, -4.2], "N101": [0.6, 4.17, 0.11], "N117": [4.15, -0.85, 0.02], "N100": [-0.6, -4.24, 0.09]}}}, "other_minima_without_the_electronic_search": {"r²SCAN": [{"eV_higher": 1.13}]}, "electrons": {"HSE06": {"oxide_edges_nearest_the_defect_in_the_clean_stack_eV": {"valence": -4.67}, "bader_charges": {"Ti103": 1.59, "Ti113": 1.84, "Ti120": 1.71, "Ti114": 1.76, "Ti94": 1.5}, "their_changes_from_the_clean_stack": {"Ti103": -0.28, "Ti113": -0.18, "Ti120": -0.23, "Ti114": -0.19, "Ti94": -0.36}, "spin_on_the_near_atoms_muB": 0.0, "shift_of_the_oxide's_bands_eV_by_distance_from_that_interface": {"5 Å": -0.06, "8 Å": -0.06, "11 Å": -0.04, "14 Å": -0.03, "17 Å": -0.02}}, "LAK": {"oxide_edges_nearest_the_defect_in_the_clean_stack_eV": {"valence": -3.98}, "bader_charges": {"Ti103": 1.62, "Ti113": 1.85, "Ti120": 1.74, "Ti114": 1.78, "Ti94": 1.45}, "their_changes_from_the_clean_stack": {"Ti103": -0.26, "Ti113": -0.18, "Ti120": -0.22, "Ti114": -0.18, "Ti94": -0.43}, "spin_on_the_near_atoms_muB": 0.0, "shift_of_the_oxide's_bands_eV_by_distance_from_that_interface": {"5 Å": -0.06, "8 Å": -0.05, "11 Å": -0.04, "14 Å": -0.03, "17 Å": -0.02}}, "r²SCAN": {"oxide_edges_nearest_the_defect_in_the_clean_stack_eV": {"valence": -3.81}, "bader_charges": {"Ti103": 1.55, "Ti113": 1.79, "Ti120": 1.67, "Ti114": 1.71, "Ti94": 1.45}, "their_changes_from_the_clean_stack": {"Ti103": -0.27, "Ti113": -0.18, "Ti120": -0.22, "Ti114": -0.18, "Ti94": -0.36}, "spin_on_the_near_atoms_muB": 0.0, "shift_of_the_oxide's_bands_eV_by_distance_from_that_interface": {"5 Å": -0.06, "8 Å": -0.05, "11 Å": -0.04, "14 Å": -0.03, "17 Å": -0.02}}, "PBEsol": {"oxide_edges_nearest_the_defect_in_the_clean_stack_eV": {"valence": -3.33}, "bader_charges": {"Ti103": 1.47, "Ti113": 1.69, "Ti120": 1.57, "Ti114": 1.62, "Ti94": 1.4}, "their_changes_from_the_clean_stack": {"Ti103": -0.25, "Ti113": -0.18, "Ti120": -0.21, "Ti114": -0.17, "Ti94": -0.31}, "spin_on_the_near_atoms_muB": 0.0, "shift_of_the_oxide's_bands_eV_by_distance_from_that_interface": {"5 Å": -0.05, "8 Å": -0.05, "11 Å": -0.03, "14 Å": -0.03, "17 Å": -0.02}}}, "run_times": ["search of the defect's forms with the learned potential PET-MAD (287 atoms): 101 s on 16 vCPUs (Intel Xeon).", "relaxation with r²SCAN, 3 runs (287 to 288 atoms): 193 to 464 s each on 16 vCPUs (AMD EPYC, Intel Xeon).", "single point with r²SCAN, 4 runs (287 to 288 atoms): 315 to 963 s each on 32 vCPUs (AMD EPYC).", "relaxations with a learned potential, and not DFT (287 atoms): 10 s on one shared H100.", "single point with HSE06, 2 runs (287 to 288 atoms): 215 to 256 s each on one H200.", "single point with LAK, 2 runs (287 to 288 atoms): 788 to 1,003 s each on 32 vCPUs (AMD EPYC, Intel Xeon).", "single point with PBEsol, 2 runs (287 to 288 atoms): 452 to 503 s each on 32 vCPUs (AMD EPYC)."]}